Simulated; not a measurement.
{"series": "Guests put into the same voids of amorphous Ti₄₇N₃₃O₂₀, in which only the guest changes", "guest": "Sn", "host": "amorphous Ti₄₇N₃₃O₂₀", "what": "One extra Sn atom, put in turn into each cell's roomiest void and the roomiest that lies 4.5 Å or more from that, and the lowest way that was found out of the place in which it comes to rest. That can be the site of a host atom, which it has pushed away. These are single hops, often uphill or with neighbours moving too, and not a path across the film.", "method": "Plane-wave PAW DFT in our DFT code, in neutral cells at the host's own lattice, with a Gaussian smearing of 0.1 eV and no vibrational terms. r²SCAN relaxed the atoms to about 0.025 eV/Å, and ran climbing-image elastic bands to 0.06, at the one k-point (¼, ¼, ¼) and without the program's default test that a top has only one unstable direction. Its energies are single points with a search for lower electronic states, on a shifted 2×2×2 mesh, with a smooth cutoff centred on 540 eV, and are extrapolated to no smearing. PBEsol and RPBE have the same structures, scaled to the host's volume in that functional, with no relaxation or search of their own, so a very low barrier can come out negative. They start from r²SCAN's state, or for a foreign guest from V to Ni afresh, with a moment on it.", "search": "The learned potential PET-MAD-S 1.6 let the guest fall, up to six times, to any lower state that it found within 2 Å or behind a barrier under 0.3 eV. It then pulled it in up to 16 directions until it rested in a well 2 Å or more away, and relaxed up to six of those paths. r²SCAN ran up to four of the lowest. From r²SCAN's start, another learned potential then made bands to up to 32 points around the guest, and r²SCAN ran up to three of the lowest. Where r²SCAN met a lower start, both searches proposed again from there, for up to six rounds in all. r²SCAN's lowest band from the last start that moves the guest 1.8 Å or more is given, with any that ends in a well preferred.", "definitions": "The solution energy is the cell's with the guest, less the host's and that of an atom of the guest's element. Where the host relaxed to a lower state once the guest was taken out, that state is the reference (host_settled_by_eV). The barrier is the path's top over its start, and the top over the element is the sum of those two. Any settling of the glass along the path counts in its top and end. An element's reference is its crystal, relaxed in each functional: white (β) Sn. A rate is (kT/h) exp(−barrier/kT), with that prefactor assumed, for a guest that is already at the start. It ignores the hop back, and so is no rate of diffusion. Neighbours lie within 0.45 Å of the sum of the two covalent radii. Charges and volumes are Bader's, and are null where the program warned of unstable basins at or beside the guest, and for Be, whose charges proved erratic. Moments are Hirshfeld's, and in a host that is otherwise no magnet a small one on the cell alone may be an artefact. atoms_near lists those within 3.6 Å of the guest, by their x, y and z from it in Å. band is at the one k-point, and gives each image's distance of the guest from its start in Å, and its energy in eV. Of the other bands, an unfinished one was usually stopped as too high, so its top is no saddle, and one to no well ends under 0.05 eV below its top. band's_warnings are the program's own codes. estimated_change_at_a_relaxed_volume_eV comes from the pressures and the bulk modulus, and isn't included in any value.", "lab_check": "This missed its check. It rests on three loose measurements of Cu's activation energy, with a mark of 25% on average. The last probably includes the energy of solution, and our mean top over the element is 58% under it. We found no value that we could use for amorphous Ta–N, Ta–Si–N, Ti–Si–N, W–N or a carbide. In 32 scored cases in metallic glasses the same barrier was on average 53% off, and too low in all. So these single hops' barriers and rates shouldn't be taken for those of long-range diffusion. No solution energy was checked.", "known_errors": "Sites differ, so in nitrides and carbides a case's mean solution energy has a standard error of about 0.24 eV (34% of its typical size), and its mean barrier one of 0.23 eV (18%). In other hosts those are 0.16 eV (26%) and 0.18 eV (16%). A missed path leaves a barrier too high, and a missed site leaves a solution energy too high and usually its barrier too low. A settling of the glass that no run exposed counts as binding, and leaves a solution energy too low. The later rounds of the search lowered the first round's top by over 0.1 eV in 161 of 791 voids. In 5% of hops the motion across the top is chiefly the host's, so the barrier of the guest's own step may differ. In 15 cases, a search twice as hard from another seed moved 90 solution energies by a mean of 0.24 eV (31% of their mean size): 22 down and 14 up by over 0.1 eV, and at worst by 2.0. It moved 88 barriers by a mean of 0.29 eV (22% of their mean size): 22 down and 24 up by over 0.1 eV, and at worst by 2.5. It moved those 15 cases' mean barriers by a mean of 0.16 eV (12% of their mean size). Going from the one k-point to the mesh moved 1309 barriers of voids and vacancies by a mean of 0.05 eV (5% of their mean size), and a 3×3×3 mesh then moved 16 voids' barriers by a mean of 0.02 eV (1% of their mean size). VASP's r²SCAN, on the same structures, differed from 23 barriers by a mean of 0.005 eV (0.5% of their mean size). The test of a top's order left 13 voids' barriers unchanged, 12 of them in metallic glasses. Three more, in trial cells of nitrides, gave no comparison, as the repeat found a lower start. No larger cell was tried.", "the_host": {"cells": "3 periodic cells with no surface, chosen from four or five for a low energy and no strong Bragg peak, though so small a cell can be partly ordered or demixed. Learned potentials quenched them from the melt (NEP89, under 1 GPa, at about 400 K/ps; PET-MAD-S 1.6 at about 700 K/ps), with springs to keep hot anions from pairing. The learned PET-MAD-S 1.6 annealed each briefly and kept whichever of 400 or more local disturbances, swaps of unlike atoms among them, lowered it, and r²SCAN relaxed it to about zero stress. Such a glass can still settle further, and a deposited film can be more porous, less pure or crystalline.", "atoms_in_a_cell": {"N": 40, "O": 24, "Ti": 56}, "in_r²SCAN_without_spin": {"density_g_cm3": 4.66, "one_cell's_rough_bulk_modulus_GPa": 180, "states_at_the_Fermi_level_per_eV_and_atom": 0.39, "mean_Bader_charges_e": {"N": -1.72, "O": -1.32, "Ti": 1.79}}}, "over_the_voids": {"solution_energy_eV": {"count": 6, "mean": {"PBEsol": 1.7, "RPBE": 2.14}, "r²SCAN's_range": [0.26], "r²SCAN's_standard_error": 0.46, "methods'_agreement_beyond_0.05_eV": {"on_each_member's_sign": {"agree": 6, "disagree": 0}, "on_each_pair's_order": {"agree": 14, "disagree": 1}}}, "barrier_eV": {"count": 6, "mean": {"r²SCAN": 2.27, "PBEsol": 2.18, "RPBE": 2.17}, "r²SCAN's_range": [5.59], "r²SCAN's_standard_error": 0.7, "methods'_agreement_beyond_0.05_eV": {"on_each_member's_sign": {"agree": 6, "disagree": 0}, "on_each_pair's_order": {"agree": 14, "disagree": 1}}}, "top_over_the_element_eV": {"count": 6, "mean": {"r²SCAN": 4.24, "PBEsol": 3.88, "RPBE": 4.3}, "r²SCAN's_range": [3.44, 5.85], "r²SCAN's_standard_error": 0.34, "methods'_agreement_beyond_0.05_eV": {"on_each_member's_sign": {"agree": 6, "disagree": 0}, "on_each_pair's_order": {"agree": 12, "disagree": 0, "too_close_to_tell": 3}}}}, "voids": [{"cell": 1, "barrier_eV": {"PBEsol": 1.8, "RPBE": 1.75}, "end_over_start_eV": {"PBEsol": 1.65}, "log10_of_the_hop's_rate_per_s": {"100 °C": {"r²SCAN": -10.5, "PBEsol": -11.4, "RPBE": -10.7, "spread": 0.9}, "400 °C": {"r²SCAN": 0.2, "PBEsol": -0.3, "RPBE": 0.1, "spread": 0.5}}, "in_r²SCAN": {"start's_distance_from_the_void_Å": 1.2, "at_the_start": {"neighbours": {"N": {"count": 1, "shortest_Å": 2.16, "mean_Å": 2.16}, "O": {"count": 1, "shortest_Å": 2.19, "mean_Å": 2.19}, "Ti": {"count": 7, "shortest_Å": 2.81, "mean_Å": 3.01}}, "charge_e": 0.26, "volume_Å³": 23.2, "moment_μB": 0.0, "cell's_moment_μB": 1.6}, "host_atoms_displaced_over_1_Å_at_the_start": {"O": 1}, "rise_in_the_cell's_pressure_on_insertion_GPa": 2.04, "estimated_change_at_a_relaxed_volume_eV": {"solution_energy": -0.09, "barrier": -0.07}, "at_the_top": {"neighbours": {"O": {"count": 1, "shortest_Å": 2.47, "mean_Å": 2.47}, "Ti": {"count": 5, "shortest_Å": 2.61, "mean_Å": 2.92}}, "charge_e": -0.31, "volume_Å³": 29.0, "moment_μB": 0.0, "cell's_moment_μB": 0.6}, "moving_most_across_the_top": "the guest", "at_the_end": {"neighbours": {"N": {"count": 1, "shortest_Å": 2.21, "mean_Å": 2.21}, "Ti": {"count": 7, "shortest_Å": 2.65, "mean_Å": 3.0}}, "charge_e": -0.18, "volume_Å³": 27.2, "moment_μB": 0.0, "cell's_moment_μB": 0.9}, "jump_Å": 2.49, "neighbours_left_behind": 5, "other_atoms_that_moved_over_1_Å": ["N 2.3"], "band": [[0.0, 0.0], [0.2, 0.19], [0.2, 0.36], [0.4, 0.62], [0.6, 0.92], [0.6, 0.54], [0.6, 0.57], [0.7, 0.75], [1.2, 1.27], [1.9, 1.73], [2.5, 1.61]], "other_bands'_tops_eV": ["1.94", "2.31 (unfinished)", "3.92 (unfinished)"], "moved_with_spin": false, "rise_in_the_cell's_pressure_from_start_to_top_GPa": 0.63}}, {"cell": 1, "took_the_site_of_a_host_atom": "N", "barrier_eV": {"PBEsol": 1.45, "RPBE": 1.91}, "end_over_start_eV": {"PBEsol": 0.53, "RPBE": 1.17}, "log10_of_the_hop's_rate_per_s": {"100 °C": {"r²SCAN": -9.6, "PBEsol": -6.7, "RPBE": -12.9, "spread": 6.2}, "400 °C": {"r²SCAN": 0.7, "PBEsol": 2.3, "RPBE": -1.2, "spread": 3.5}}, "in_r²SCAN": {"start's_distance_from_the_void_Å": 2.6, "at_the_start": {"neighbours": {"N": {"count": 1, "shortest_Å": 2.26, "mean_Å": 2.26}, "Ti": {"count": 8, "shortest_Å": 2.67, "mean_Å": 2.93}}, "charge_e": -0.29, "volume_Å³": 23.7, "moment_μB": 0.0, "cell's_moment_μB": 0.7}, "host_atoms_displaced_over_1_Å_at_the_start": {"N": 1, "Ti": 1}, "rise_in_the_cell's_pressure_on_insertion_GPa": 3.51, "estimated_change_at_a_relaxed_volume_eV": {"solution_energy": -0.27, "barrier": 0.13}, "at_the_top": {"neighbours": {"N": {"count": 1, "shortest_Å": 2.18, "mean_Å": 2.18}, "Ti": {"count": 8, "shortest_Å": 2.71, "mean_Å": 2.98}}, "charge_e": -0.17, "volume_Å³": 25.2, "moment_μB": 0.0, "cell's_moment_μB": 0.3}, "moving_most_across_the_top": "Ti, 3.1 Å from the guest", "at_the_end": {"neighbours": {"N": {"count": 2, "shortest_Å": 2.26, "mean_Å": 2.3}, "Ti": {"count": 8, "shortest_Å": 2.68, "mean_Å": 3.07}}, "charge_e": 0.36, "volume_Å³": 23.5, "moment_μB": 0.0, "cell's_moment_μB": 0.3}, "jump_Å": 2.46, "neighbours_left_behind": 5, "other_atoms_that_moved_over_1_Å": ["Ti 1.7", "Ti 1.2", "N 1.2"], "band": [[0.0, 0.0], [0.1, 0.48], [0.5, 0.24], [0.7, 0.13], [0.7, 0.49], [0.8, 0.47], [0.9, 0.54], [1.8, 0.83], [2.2, 1.74], [1.5, 0.84], [2.5, 1.06]], "band's_warnings": ["neb_end_point"], "other_bands'_tops_eV": ["2.87", "2.56 (unfinished)"], "proposed_paths_that_gave_no_band": 1, "moved_with_spin": false, "rise_in_the_cell's_pressure_from_start_to_top_GPa": -0.99}}, {"cell": 2, "barrier_eV": {"PBEsol": 1.32, "RPBE": 1.45}, "end_over_start_eV": {"RPBE": 0.11}, "log10_of_the_hop's_rate_per_s": {"100 °C": {"r²SCAN": -5.0, "PBEsol": -5.0, "RPBE": -6.7, "spread": 1.7}, "400 °C": {"r²SCAN": 3.2, "PBEsol": 3.2, "RPBE": 2.3, "spread": 0.9}}, "in_r²SCAN": {"start's_distance_from_the_void_Å": 0.4, "at_the_start": {"neighbours": {"N": {"count": 1, "shortest_Å": 2.5, "mean_Å": 2.5}, "O": {"count": 1, "shortest_Å": 2.39, "mean_Å": 2.39}, "Ti": {"count": 9, "shortest_Å": 2.72, "mean_Å": 3.02}}, "charge_e": -0.38, "volume_Å³": 26.2, "moment_μB": 0.0, "cell's_moment_μB": 0.3}, "host_atoms_displaced_over_1_Å_at_the_start": {"O": 1}, "rise_in_the_cell's_pressure_on_insertion_GPa": 1.52, "estimated_change_at_a_relaxed_volume_eV": {"solution_energy": -0.05, "barrier": 0.03}, "at_the_top": {"neighbours": {"O": {"count": 1, "shortest_Å": 2.41, "mean_Å": 2.41}, "Ti": {"count": 6, "shortest_Å": 2.59, "mean_Å": 2.87}}, "charge_e": -0.39, "volume_Å³": 26.4, "moment_μB": 0.0, "cell's_moment_μB": 0.1}, "moving_most_across_the_top": "the guest", "at_the_end": {"neighbours": {"O": {"count": 1, "shortest_Å": 2.31, "mean_Å": 2.31}, "Ti": {"count": 7, "shortest_Å": 2.66, "mean_Å": 2.96}}, "charge_e": -0.3, "volume_Å³": 25.5, "moment_μB": 0.0, "cell's_moment_μB": 1.4}, "jump_Å": 2.97, "neighbours_left_behind": 8, "other_atoms_that_moved_over_1_Å": ["N 1.3", "Ti 1.0"], "band": [[0.0, 0.0], [0.1, 0.3], [0.1, 0.54], [0.0, 0.45], [0.7, 1.05], [1.3, 1.37], [1.8, 1.27], [2.2, 0.9], [2.6, 0.63], [2.8, 0.45], [3.0, 0.24]], "other_bands'_tops_eV": ["1.50", "1.54 (unfinished)", "5.83 (unfinished)"], "moved_with_spin": false, "rise_in_the_cell's_pressure_from_start_to_top_GPa": -0.44}}, {"cell": 2, "doubts": ["Some of these results are doubtful; see the notes after them."], "log10_of_the_hop's_rate_per_s": {"100 °C": {"r²SCAN": 2.3, "PBEsol": 3.8, "RPBE": 3.4, "spread": 1.5}, "400 °C": {"r²SCAN": 7.3, "PBEsol": 8.1, "RPBE": 7.9, "spread": 0.8}}, "in_r²SCAN": {"start's_distance_from_the_void_Å": 1.5, "at_the_start": {"neighbours": {"Ti": {"count": 7, "shortest_Å": 2.66, "mean_Å": 2.93}}, "charge_e": -0.92, "volume_Å³": 29.0, "moment_μB": 0.0}, "host_atoms_displaced_over_1_Å_at_the_start": {"N": 1, "O": 1, "Ti": 1}, "rise_in_the_cell's_pressure_on_insertion_GPa": 2.22, "estimated_change_at_a_relaxed_volume_eV": {"solution_energy": -0.11, "barrier": -0.02}, "at_the_top": {"neighbours": {"Ti": {"count": 7, "shortest_Å": 2.64, "mean_Å": 2.86}}, "charge_e": -0.64, "volume_Å³": 27.7, "moment_μB": 0.0}, "moving_most_across_the_top": "O, 2.6 Å from the guest", "at_the_end": {"neighbours": {"Ti": {"count": 8, "shortest_Å": 2.63, "mean_Å": 2.88}}, "charge_e": -1.04, "volume_Å³": 29.4, "moment_μB": 0.0, "cell's_moment_μB": 0.2}, "jump_Å": 2.15, "neighbours_left_behind": 3, "other_atoms_that_moved_over_1_Å": ["O 2.2", "O 1.8", "Ti 1.3", "N 1.0"], "band": [[0.0, 0.0], [0.3, 0.46], [0.6, 0.35], [1.1, 0.4], [1.6, 0.26], [1.7, 0.81], [2.1, 0.75]], "band's_warnings": ["neb_end_point"], "other_bands'_tops_eV": ["1.51 (unfinished)", "3.24 (unfinished)"], "moved_with_spin": false, "rise_in_the_cell's_pressure_from_start_to_top_GPa": 0.22}, "notes_on_the_results": {"doubts": ["The end lies under 0.05 eV below the top, on the band or in the single points, so the guest may fall straight back."]}}, {"cell": 3, "doubts": ["Some of these results are doubtful; see the notes after them."], "solution_energy_eV": {"r²SCAN": 0.91, "PBEsol": 0.91, "RPBE": 1.11}, "barrier_eV": {"r²SCAN": 2.53, "RPBE": 2.15}, "top_over_the_element_eV": {"r²SCAN": 3.44, "PBEsol": 3.37, "RPBE": 3.26}, "end_over_start_eV": {"r²SCAN": 2.39, "PBEsol": 1.91, "RPBE": 2.08}, "log10_of_the_hop's_rate_per_s": {"100 °C": {"r²SCAN": -21.3, "PBEsol": -20.3, "RPBE": -16.1, "spread": 5.2}, "400 °C": {"r²SCAN": -5.8, "PBEsol": -5.3, "RPBE": -2.9, "spread": 2.9}}, "in_r²SCAN": {"start's_distance_from_the_void_Å": 0.8, "at_the_start": {"neighbours": {"Ti": {"count": 7, "shortest_Å": 2.65, "mean_Å": 2.85}}, "charge_e": -1.17, "volume_Å³": 29.2, "moment_μB": 0.0}, "host_atoms_displaced_over_1_Å_at_the_start": {"O": 5, "Ti": 1}, "rise_in_the_cell's_pressure_on_insertion_GPa": 3.17, "estimated_change_at_a_relaxed_volume_eV": {"solution_energy": -0.22, "barrier": -0.28}, "at_the_top": {"neighbours": {"O": {"count": 1, "shortest_Å": 2.31, "mean_Å": 2.31}, "Ti": {"count": 6, "shortest_Å": 2.59, "mean_Å": 2.78}}, "charge_e": -0.77, "volume_Å³": 27.1, "moment_μB": 0.0, "cell's_moment_μB": 2.4}, "moving_most_across_the_top": "O, 6.7 Å from the guest", "at_the_end": {"neighbours": {"Ti": {"count": 6, "shortest_Å": 2.56, "mean_Å": 2.82}}, "charge_e": -0.64, "volume_Å³": 26.4, "moment_μB": 0.0}, "jump_Å": 2.27, "neighbours_left_behind": 3, "other_atoms_that_moved_over_1_Å": ["O 1.7", "O 1.6", "O 1.4", "O 1.4", "N 1.4", "Ti 1.3", "Ti 1.3", "Ti 1.0"], "band": [[0.0, 0.0], [0.0, 0.22], [0.1, 1.33], [0.6, 1.6], [0.4, 1.65], [0.6, 2.47], [0.4, 1.5], [0.8, 1.88], [1.5, 2.04], [2.1, 2.17], [2.3, 2.34]], "band's_warnings": ["neb_end_point"], "other_bands'_tops_eV": ["2.80 (unfinished)"], "proposed_paths_that_gave_no_band": 1, "moved_with_spin": false, "rise_in_the_cell's_pressure_from_start_to_top_GPa": 1.62}, "notes_on_the_results": {"doubts": ["The motion across the top is chiefly that of other atoms, so the barrier of the hopping atom's own step may differ."]}}, {"cell": 3, "took_the_site_of_a_host_atom": "O", "solution_energy_eV": {"r²SCAN": 0.26, "PBEsol": 0.08, "RPBE": 0.58}, "barrier_eV": {"r²SCAN": 5.59, "PBEsol": 5.4, "RPBE": 5.04}, "top_over_the_element_eV": {"r²SCAN": 5.85, "PBEsol": 5.49, "RPBE": 5.62}, "end_over_start_eV": {"r²SCAN": 5.32, "PBEsol": 5.24, "RPBE": 4.88}, "log10_of_the_hop's_rate_per_s": {"100 °C": {"r²SCAN": -62.6, "PBEsol": -60.1, "RPBE": -55.2, "spread": 7.4}, "400 °C": {"r²SCAN": -28.7, "PBEsol": -27.3, "RPBE": -24.6, "spread": 4.1}}, "in_r²SCAN": {"start's_distance_from_the_void_Å": 2.8, "at_the_start": {"neighbours": {"N": {"count": 1, "shortest_Å": 2.3, "mean_Å": 2.3}, "Ti": {"count": 7, "shortest_Å": 2.84, "mean_Å": 3.06}}, "charge_e": -0.32, "volume_Å³": 28.3, "moment_μB": 0.0, "cell's_moment_μB": 0.5}, "host_atoms_displaced_over_1_Å_at_the_start": {"N": 6, "O": 4, "Ti": 5}, "rise_in_the_cell's_pressure_on_insertion_GPa": 3.22, "estimated_change_at_a_relaxed_volume_eV": {"solution_energy": -0.22, "barrier": -0.45}, "at_the_top": {"neighbours": {"N": {"count": 3, "shortest_Å": 2.23, "mean_Å": 2.3}, "O": {"count": 1, "shortest_Å": 2.18, "mean_Å": 2.18}, "Ti": {"count": 9, "shortest_Å": 2.71, "mean_Å": 2.97}}, "charge_e": 0.54, "volume_Å³": 20.2, "moment_μB": 0.0, "cell's_moment_μB": 0.9}, "moving_most_across_the_top": "N, 3.2 Å from the guest", "at_the_end": {"neighbours": {"N": {"count": 3, "shortest_Å": 2.23, "mean_Å": 2.3}, "O": {"count": 1, "shortest_Å": 2.16, "mean_Å": 2.16}, "Ti": {"count": 9, "shortest_Å": 2.7, "mean_Å": 2.97}}, "charge_e": 0.51, "volume_Å³": 20.3, "moment_μB": 0.0, "cell's_moment_μB": 0.8}, "jump_Å": 3.7, "neighbours_left_behind": 6, "other_atoms_that_moved_over_1_Å": ["Ti 2.5", "N 1.2"], "band": [[0.0, 0.0], [0.0, 0.18], [0.1, 0.88], [0.1, 1.98], [0.4, 2.24], [1.1, 2.96], [2.0, 4.55], [2.8, 5.13], [3.5, 5.26], [3.7, 5.56], [3.7, 5.31]], "moved_with_spin": false, "rise_in_the_cell's_pressure_from_start_to_top_GPa": 2.36}}], "run_times": ["a search for paths on the learned potential PET-MAD-S 1.6 (121 atoms): 4,392 s on 16 vCPUs (Intel Xeon).", "r²SCAN relaxations and elastic bands in our DFT code, for a guest in a void, 15 runs (121 atoms): 27 to 160 s each on one H100.", "searches for saddles and their ends with a learned potential, and not DFT, 8 runs (121 atoms): 29 to 172 s each on one shared H100.", "a search for paths on the learned potential PET-MAD-S 1.6, 3 runs (121 atoms): 1,811 to 2,839 s each on 4 vCPUs (AMD EPYC).", "searches for lower electronic states, and single points in r²SCAN, PBEsol and RPBE, in our DFT code, 6 runs (121 atoms): 167 to 313 s each on one H100.", "r²SCAN relaxation of an element's crystal in our DFT code (2 atoms): 95 s on 8 vCPUs (Intel Xeon).", "PBEsol relaxation of an element's crystal in our DFT code (2 atoms): 87 s on 8 vCPUs (Intel Xeon).", "RPBE relaxation of an element's crystal in our DFT code (2 atoms): 79 s on 8 vCPUs (Intel Xeon).", "searches for lower electronic states, and single points in r²SCAN, PBEsol and RPBE, in our DFT code, 3 runs (120 atoms): 40 to 101 s each on one H200."]}